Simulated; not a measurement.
{"fragment": "IrF6", "formula": "IrF6", "covered_by": "B*, 22 in the cell, or 21.3 a nm²", "face": "Ir(111)", "about": "Part of a network of reactions for the thermal atomic layer deposition of Ir on itself. The slab was cut from the crystal at rev-vdW-DF2's lattice (a = 3.859 Å), and is 11.1 Å thick, with its lowest 67% of atoms held. In rev-vdW-DF2's tests of this slab with Cl, CO and an adatom, a finer k-mesh than the energies' moved an energy of adsorption by up to 0.02 eV (1.0%), a wider cell (where the site was the same) by 0.05 eV (2.3%), and more held layers by 0.06 eV (2.9%), where the percentages are of those energies' mean size.", "method": "Plane-wave PAW DFT in our DFT code. rev-vdW-DF2 made the structures and vibrations, from starts that learned potentials proposed, and r²SCAN+rVV10, optB88-vdW and RPBE are single points on those structures. optB88-vdW is close kin to rev-vdW-DF2, so their agreement shows little. RPBE has no dispersion, so it binds large fragments too weakly, to the slab and to each other. A star marks what is adsorbed. Energies are electronic, with no zero-point energy unless they say so. PET-MAD ran with D3 dispersion. The slab is Ir96, with its lowest 64 atoms held, in a cell of 1.03 nm² by 30 Å, with a dipole correction. Its k-mesh is 2×2 shifted for structures and 3×3 shifted for energies, which are extrapolated from a Gaussian smearing of 0.2 eV. Each energy had a search for lower electronic states. rev-vdW-DF2's also tested for a magnet, and the other methods have spin only where it found one. In a bond or a structure the slab's atoms are marked (s) and the layer's (l), and z is from the slab's highest atom under the layer alone. Atoms count as bonded within 1.22 times the sum of their covalent radii plus 0.1 Å, and hollows of different stacking aren't told apart. Wavenumbers are with the slab held still, so by the reduced mass the stretch of a bond to one of its atoms is too low, by up to about half where that atom is much the lighter. The layer is held still too, so the stretch of a heavy atom's bond to one of its light atoms can be several times too low. The layer serves as the surface. Its atoms stay near their places in the lowest arrangement found in which all touch the slab, and none of the slab's moves by over about 1.8 Å. Each energy is taken against that layer alone. Whatever the equation names is added to the whole layer. Whether such a layer would form, or last at a process's temperature, isn't tested here.", "the_layer_alone_in_rev-vdW-DF2": {"copies_by_their_bonds": {"B to 3 Ir": 10, "B to 2 Ir": 6, "B to 1 Ir": 5, "B to 7 Ir": 1}, "contacts_of_bonding_length_between_copies": {"B–B": 33}, "copies_under_a_slab_atom": 1, "it_rebuilds_the_face": "It moves atoms of the slab by up to about 1.4 Å."}, "known_errors": ["Against 9 binding energies of H, O and small molecules on Ru, Rh and Ir, derived from measurements, the mean absolute error was 0.33 eV (29% of the mean size) in rev-vdW-DF2, 0.49 (43%) in r²SCAN+rVV10, 0.33 (29%) in optB88-vdW and 0.29 (25%) in RPBE. In rev-vdW-DF2, all of them were too strong. RPBE's error is mostly that of NH₃ and two alkanes, which it binds too weakly or not at all. In rev-vdW-DF2, 7 differences between them of over 0.2 eV (0.61 on average) were 25% off, and 100% had the right sign. So rev-vdW-DF2 missed our pass mark (0.2 eV and 25%, with differences under 50% off and 85% right in sign). Trends between faces are barely tested. No measured case had a halogen, a precursor or a large ligand, or was on Mo or a compound.", "In all 26 whole reactions that were checked against tabulated enthalpies (of metal halides, carbonyls and RuO₄), all four methods put the way from the gaseous precursor to the film too far uphill, by a mean 1.6 to 1.9 eV a molecule (47% to 57% of the mean size). Their spread doesn't show this error, and how it's shared among the steps is unknown.", "That check is of clean faces. Among spectators only two values were checked, water's binding among O on Ru and CO's barrier to burning among O on Rh (with 0.44 of a layer, against the measured 0.5), and the mean absolute error was 0.18 eV (20% of the mean size) in rev-vdW-DF2, 0.33 (37%) in r²SCAN+rVV10, 0.18 (21%) in optB88-vdW and 0.27 (30%) in RPBE. These are too few for a pass.", "A lower arrangement may exist. A fragment that is no step's reactant has seldom had such a start.", "Of 161 random states and tops on covered faces, a search twice as long from another seed found one lower by over 0.1 eV for 29 (18%), by 1.12 eV at most, and only a higher one for 25. It found one for 1 of the 2 that had none.", "In 14 random cases with no spin in the narrower cells, VASP's r²SCAN+rVV10 gave the saddles' heights over their two ends within 0.008 eV of this program's on average (1.0% of their mean size), and 0.04 eV at worst."], "search": "The learned potential PET-MAD relaxed 112 starts, and then 96 changes to the lowest. The starts brought the free molecule down onto the layer, so a lower form may lie behind a barrier. Another learned potential relaxed the lowest again, with more starts. DFT relaxed 4 of the proposed structures.", "reaction": "IrF6(g) → IrF6*", "its_energy_eV": {"covered": {"rev-vdW-DF2": -4.87, "r²SCAN+rVV10": -5.25, "optB88-vdW": -4.93, "RPBE": -3.81, "range": "1.44 eV, 31% of their mean size (0.38 eV without RPBE)", "signs": "agree"}, "clean": {"rev-vdW-DF2": -2.34, "r²SCAN+rVV10": -2.91, "optB88-vdW": -2.52, "RPBE": -1.21}}, "rise_from_the_clean_face_eV": {"rev-vdW-DF2": -2.54, "r²SCAN+rVV10": -2.34, "optB88-vdW": -2.41, "RPBE": -2.6, "range": "0.26 eV, 11% of their mean size (0.20 eV without RPBE)", "signs": "agree"}, "in_rev-vdW-DF2": {"bonded": "Ir to 1 B; F to 1 B (×3)", "bonded_on_the_clean_face": "F to 1 Ir (×3)", "bonds_to_the_slab_Å": {"Ir1–B(l)": [2.62], "F5–B(l)": [1.41], "F6–B(l)": [1.42], "F7–B(l)": [1.41]}, "own_bonds_Å": {"Ir1–F2": 1.88, "Ir1–F3": 1.9, "Ir1–F4": 1.89, "Ir1–F5": 2.22, "Ir1–F6": 2.27, "Ir1–F7": 2.2}, "bader_charge_e": -2.13, "bader_charges_e": {"Ir1": 1.73, "F2": -0.48, "F3": -0.53, "F4": -0.51, "F5": -0.78, "F6": -0.8, "F7": -0.77}, "work_function_eV": {"the_layer_alone": 5.32, "with_it": 6.91}, "structure_Å": "Ir1 0.00 0.00 3.45; F2 0.43 -0.94 5.02; F3 0.97 1.59 3.81; F4 -1.68 0.64 4.03; F5 1.97 -0.90 2.97; F6 -0.79 1.17 1.67; F7 -1.08 -1.83 2.89; B(l) -1.03 -1.46 1.54; B(l) 1.99 -0.72 1.57; B(l) -0.95 0.15 0.69"}, "doubts": ["Some of these results are doubtful; see the notes after them."], "notes_on_the_results": {"doubts": ["IrF6* moves an atom of the slab or the layer by 1.15 Å, so it doesn't simply lie on the face as that was cut.", "In rev-vdW-DF2 2 of 4 starts of IrF6* didn't stay as they were. The lowest of those became IrF4* + 2 F*, 0.07 eV above the given state, which may be short-lived."]}, "run_times": ["a search for a fragment's layers with the learned potential PET-MAD (120 atoms): 2,383 s on 16 vCPUs (AMD EPYC).", "anneals by molecular dynamics, and relaxations with a learned potential, and not DFT (118 atoms): 111 s on one shared H100.", "relaxations with a learned potential, and not DFT, 2 runs (118 to 125 atoms): 3 to 26 s each on one shared H100.", "rev-vdW-DF2 relaxation of a slab in our DFT code, 9 runs (118 to 125 atoms): 94 to 975 s each on 16 vCPUs (AMD EPYC).", "rev-vdW-DF2 single point on a slab in our DFT code, with a search for lower electronic states, 4 runs (118 to 125 atoms): 68 to 1,338 s each on 16 vCPUs (AMD EPYC, Intel Xeon).", "a search for a fragment's poses with the learned potential PET-MAD (125 atoms): 2,102 s on 16 vCPUs (AMD EPYC).", "r²SCAN+rVV10 single point on a slab in our DFT code, with a search for lower electronic states, 2 runs (118 to 125 atoms): 435 to 603 s each on 16 vCPUs (AMD EPYC, Intel Xeon).", "optB88-vdW single point on a slab in our DFT code, with a search for lower electronic states, 2 runs (118 to 125 atoms): 115 to 145 s each on 16 vCPUs (AMD EPYC, Intel Xeon).", "RPBE single point on a slab in our DFT code, with a search for lower electronic states, 2 runs (118 to 125 atoms): 77 to 83 s each on 16 vCPUs (AMD EPYC).", "rev-vdW-DF2 force constants of an adsorbate by finite differences in our DFT code, 2 runs (125 atoms): 634 to 1,369 s each on 16 vCPUs (Intel Xeon)."]}